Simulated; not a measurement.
{"material": "amorphous SiO₂/largely crystalline HfO₂ with an oxide layer of 50% Ca and 50% Mg, at 10.9×10¹⁴ cations/cm²", "family": "thinner and thicker dipole layers between amorphous silica and largely crystalline hafnia", "design": {"dopant": "Ca", "codopant": "Mg", "share": 50, "cations": 12}, "added_cations_1e14_per_cm2": {"Ca": 5.44, "Mg": 5.44}, "method": "Learned potentials made this structure. NEP89 quenched the two films, and PET-MAD relaxed them, and then, with every mass set to 25 u, melted the middle of the stack at 5000 K, held it at 3200 K for 4.5 ps, cooled it to 1400 K in 9 ps and then to 100 K, and relaxed it. r²SCAN at 500 eV (PAW, Γ point, dipole correction) then relaxed it for up to 12 steps, towards 0.12 eV/Å. Atoms tagged 0 stayed where the potentials put them, and those tagged 2 moved as one body. The undoped stacks' and crystalline oxides' values were calculated beforehand in the DFT code, with the same PAW files. A threshold shift is the vacuum step of a blank, which is the same stack with a layer of HfO₂, less this stack's. The blank's layer has as many cations as this one. What HSE06 adds to the blank is taken from a blank with eight. No cell was tested for whether bonds still join the silica to the hafnia.", "check_against_measurements": "At this dose the method failed its check. With La, Al and Y, mean shifts from the blank were 0.37 V off, where predicting no shift gives 0.29, though the three came out in the measured order. From the stack with no layer, which wasn't the check's zero, they were 0.20 V off. The measured values were interpolated or scaled from other doses, and the other elements and quantities are unchecked at this one. No measured shift was compared for Ca. Measured with Mg alone, in other stacks: −0.2 V (Ritzenthaler et al., ICICDT 2015) and −0.5 V (Sato et al., VLSI Symposium 2008), both at unknown doses.", "limits": "There is no silicon channel, gate metal or fixed charge, and the layer was put at the interface by hand. The potentials have no explicit long-range electrostatics. PET-MAD's energies favour large dipoles more than r²SCAN's do, so it probably exaggerates differences between layers. The slab's free faces can set its gap. The melt's height is fixed by an assumed volume for each oxide, which the added thickness mostly repeats.", "note": "This is one small glass. Its step scatters from glass to glass by 0.6 to 1.2 V, depending on the layer, so only the mean of many is a prediction. A state's shares are as the DFT code divides it among the atoms, and another division would give other shares.", "zero_of_the_shifts": "The blank only adds HfO₂ to HfO₂, which should shift nothing, yet its vacuum step lies 0.41 ± 0.05 V from that of the stack with no layer, for an unknown cause. So the zero of these shifts is unsure by about that much, and those from the blank were mostly more negative than the measured ones.", "threshold_shift_of_all_cells_V": {"mean": -1.0, "standard_error": 0.08, "cells": 127, "mean_from_the_stack_with_no_layer": -0.579}, "r2SCAN": {"vacuum_step_hafnia_less_silica_eV": -1.306, "slab_gap_eV": 3.478, "highest_filled_state_shares": {"O": 0.92, "Si": 0.0, "Hf": 0.0, "Ca": 0.06, "Mg": 0.02}, "lowest_empty_state_shares": {"O": 0.39, "Si": 0.0, "Hf": 0.61, "Ca": 0.0, "Mg": 0.0}, "threshold_shift_V": -0.568, "largest_force_left_eV_per_angstrom": 0.092, "dopants": {"Ca": {"effective_coordination_number": 4.55, "oxygen_bond_angstrom": 2.343, "share_of_its_oxygens_on_Si": 0.33, "share_of_its_oxygens_on_Hf": 0.63}, "Mg": {"effective_coordination_number": 3.85, "oxygen_bond_angstrom": 1.994, "share_of_its_oxygens_on_Si": 0.55, "share_of_its_oxygens_on_Hf": 0.4}}, "Si_O_Si_bridges": 42, "oxygens_on_one_Si": 12, "O_O_bonds": 0}, "structure_from_the_learned_potentials": {"cell_angstrom": [10.5, 10.5, 29.0], "elements": "O O O O Si O O Si O Si O Si O O O O O Si Si O O Si Si Si O Si O O O Si O O O Si Si O O O Si O Si O O Si O Si O O Si O O O O O Si O O O O O O Si O Si Si O O O Si O O Si O O Hf O O O O O Hf O Hf Hf O O O Hf Hf O Hf Hf O O Hf Hf O O O O O O O O O Hf O O Hf Hf O O O O O O O Hf O O O Hf Hf Hf O Hf Hf O O O Hf O O O Hf O O O Hf O Hf O Hf O Ca Mg O Ca O O Mg O Mg Ca Ca Mg Mg Ca O O Ca O O O O O O Mg", "tags": "111010101100111010101010011111110101000001110000000000011001110011110001112212122212112122222111111122121221212212112121112111222212211221112122111111111111111111111111", "positions_angstrom": [[2.994, 5.783, 11.446], [7.717, 8.079, 9.729], [9.947, 2.482, 12.07], [5.884, 2.443, 5.459], [9.956, 2.677, 10.448], [0.564, 1.267, 5.374], [6.137, 1.658, 12.257], [8.22, 1.629, 8.259], [8.903, 5.893, 9.016], [4.094, 5.321, 10.345], [4.979, 0.571, 7.224], [3.121, 4.092, 7.642], [9.29, 4.834, 13.504], [0.526, 8.927, 9.939], [1.846, 8.107, 12.175], [8.508, 2.124, 5.219], [8.295, 2.403, 14.006], [9.2, 8.319, 5.836], [1.4, 7.973, 8.958], [8.0, 7.351, 5.23], [5.787, 0.923, 9.861], [5.835, 0.018, 8.477], [9.097, 6.333, 12.886], [1.862, 1.843, 8.736], [3.276, 1.653, 5.59], [4.352, 7.83, 8.976], [8.506, 2.149, 9.773], [3.332, 4.949, 8.983], [2.517, 6.114, 13.908], [2.923, 6.962, 12.609], [10.434, 4.18, 10.138], [0.932, 6.457, 9.271], [7.012, 6.582, 7.507], [10.154, 5.755, 10.002], [3.934, 6.487, 6.128], [2.911, 8.254, 9.52], [9.583, 1.3, 7.456], [5.411, 6.386, 5.434], [4.66, 1.943, 6.408], [0.157, 7.94, 5.187], [6.974, 6.236, 5.906], [9.926, 9.511, 12.241], [3.016, 1.658, 9.871], [8.739, 3.434, 12.858], [1.915, 0.639, 7.644], [9.534, 1.0, 5.852], [1.792, 3.168, 7.773], [2.84, 7.321, 5.269], [8.152, 7.243, 8.467], [7.395, 0.229, 8.071], [2.162, 9.77, 5.383], [4.149, 7.168, 7.57], [7.429, 4.682, 5.587], [3.195, 5.057, 6.354], [1.643, 8.293, 5.766], [4.153, 10.498, 11.663], [4.978, 6.74, 10.048], [9.048, 9.944, 5.585], [7.467, 2.858, 7.501], [7.44, 8.642, 20.176], [4.97, 4.185, 10.969], [5.75, 0.341, 11.45], [4.41, 3.12, 7.498], [1.981, 0.748, 5.999], [2.908, 1.084, 11.427], [0.53, 1.767, 9.663], [5.351, 9.06, 8.861], [1.622, 0.138, 11.666], [7.337, 3.072, 5.893], [9.196, 7.953, 7.439], [1.437, 8.235, 7.363], [0.838, 9.234, 11.535], [7.636, 6.996, 12.565], [3.939, 7.342, 16.067], [2.231, 0.566, 23.385], [0.479, 6.964, 23.81], [7.083, 1.135, 16.793], [2.235, 9.812, 21.801], [0.53, 8.979, 20.06], [5.732, 9.82, 21.798], [9.23, 0.567, 23.383], [5.732, 7.293, 21.998], [9.115, 9.802, 19.595], [5.731, 0.569, 23.382], [0.234, 5.912, 19.52], [5.963, 3.264, 18.153], [5.731, 2.043, 21.992], [7.67, 2.15, 18.367], [7.482, 8.406, 22.281], [7.482, 4.524, 23.754], [5.731, 5.819, 23.386], [0.483, 3.152, 22.283], [3.983, 4.523, 23.758], [2.59, 6.44, 18.763], [6.876, 9.851, 16.037], [2.45, 10.04, 19.721], [7.284, 0.6, 19.596], [5.712, 9.059, 17.841], [0.474, 3.331, 20.119], [2.376, 8.997, 17.972], [0.482, 4.522, 23.755], [9.232, 7.288, 21.989], [9.549, 1.054, 18.718], [7.485, 6.966, 23.808], [9.171, 8.642, 17.986], [7.482, 3.156, 22.281], [2.232, 7.285, 21.995], [5.892, 0.001, 14.56], [3.98, 8.404, 22.285], [9.259, 4.659, 19.739], [7.482, 9.774, 23.756], [0.48, 9.772, 23.752], [7.622, 5.724, 19.651], [2.232, 2.035, 21.994], [4.01, 8.61, 20.096], [0.514, 7.244, 16.59], [3.979, 6.965, 23.813], [5.862, 4.59, 19.62], [9.233, 2.038, 21.994], [9.179, 3.561, 17.985], [5.337, 6.148, 18.462], [2.069, 4.724, 19.603], [3.981, 3.155, 22.283], [0.408, 2.378, 17.915], [1.996, 3.648, 17.925], [4.027, 7.571, 17.987], [2.231, 5.815, 23.387], [5.731, 4.571, 21.8], [3.981, 1.715, 23.809], [3.983, 9.773, 23.758], [1.898, 10.465, 16.506], [7.48, 1.716, 23.807], [9.229, 9.816, 21.798], [4.163, 0.679, 19.564], [5.706, 9.927, 19.71], [9.232, 4.565, 21.797], [0.481, 1.713, 23.813], [7.393, 7.605, 15.989], [9.374, 7.998, 15.772], [1.81, 9.286, 14.943], [9.231, 5.818, 23.381], [7.542, 3.268, 20.199], [0.482, 8.401, 22.28], [2.234, 4.564, 21.802], [3.915, 2.278, 17.887], [6.458, 2.986, 10.852], [5.426, 3.996, 14.445], [9.934, 0.765, 13.963], [7.843, 3.937, 11.655], [9.916, 6.47, 11.448], [8.388, 8.699, 11.42], [2.936, 2.108, 12.614], [6.005, 7.596, 11.64], [5.617, 6.187, 14.872], [7.3, 7.34, 18.285], [2.03, 7.301, 15.378], [6.331, 2.199, 14.223], [3.657, 4.034, 13.176], [6.582, 9.503, 11.673], [3.535, 0.795, 16.114], [3.822, 9.941, 14.003], [4.43, 7.572, 12.854], [0.52, 1.432, 16.149], [8.798, 9.846, 15.337], [3.933, 3.824, 20.045], [9.796, 7.249, 14.012], [1.756, 0.963, 18.507], [0.784, 7.516, 18.503]]}, "structure_after_r2SCAN": {"cell_angstrom": [10.5, 10.5, 29.0], "elements": "O O O O Si O O Si O Si O Si O O O O O Si Si O O Si Si Si O Si O O O Si O O O Si Si O O O Si O Si O O Si O Si O O Si O O O O O Si O O O O O O Si O Si Si O O O Si O O Si O O Hf O O O O O Hf O Hf Hf O O O Hf Hf O Hf Hf O O Hf Hf O O O O O O O O O Hf O O Hf Hf O O O O O O O Hf O O O Hf Hf Hf O Hf Hf O O O Hf O O O Hf O O O Hf O Hf O Hf O Ca Mg O Ca O O Mg O Mg Ca Ca Mg Mg Ca O O Ca O O O O O O Mg", "tags": "111010101100111010101010011111110101000001110000000000011001110011110001112212122212112122222111111122121221212212112121112111222212211221112122111111111111111111111111", "positions_angstrom": [[2.908, 5.833, 11.398], [7.7, 8.088, 9.714], [9.904, 2.536, 12.037], [5.884, 2.443, 5.459], [9.955, 2.688, 10.414], [0.564, 1.267, 5.374], [6.078, 1.704, 12.232], [8.22, 1.629, 8.259], [8.903, 5.895, 9.003], [4.045, 5.347, 10.352], [4.979, 0.571, 7.224], [3.121, 4.092, 7.642], [9.248, 4.868, 13.458], [0.507, 8.941, 9.906], [1.818, 8.168, 12.159], [8.508, 2.124, 5.219], [8.225, 2.46, 13.945], [9.2, 8.319, 5.836], [1.398, 7.98, 8.952], [8.0, 7.351, 5.23], [5.776, 0.943, 9.845], [5.835, 0.018, 8.477], [9.097, 6.367, 12.835], [1.862, 1.843, 8.736], [3.276, 1.653, 5.59], [4.344, 7.834, 8.973], [8.515, 2.138, 9.767], [3.327, 4.946, 8.98], [2.467, 6.167, 13.87], [2.88, 7.0, 12.564], [10.451, 4.18, 10.093], [0.937, 6.461, 9.243], [7.012, 6.582, 7.507], [10.165, 5.753, 9.972], [3.934, 6.487, 6.128], [2.907, 8.268, 9.516], [9.583, 1.3, 7.456], [5.411, 6.386, 5.434], [4.66, 1.943, 6.408], [0.157, 7.94, 5.187], [6.974, 6.236, 5.906], [9.903, 9.576, 12.185], [3.023, 1.703, 9.868], [8.675, 3.486, 12.799], [1.915, 0.639, 7.644], [9.534, 1.0, 5.852], [1.792, 3.168, 7.773], [2.84, 7.321, 5.269], [8.152, 7.243, 8.467], [7.395, 0.229, 8.071], [2.162, 9.77, 5.383], [4.149, 7.168, 7.57], [7.429, 4.682, 5.587], [3.195, 5.057, 6.354], [1.643, 8.293, 5.766], [4.136, 10.502, 11.625], [4.962, 6.737, 10.041], [9.048, 9.944, 5.585], [7.467, 2.858, 7.501], [7.459, 8.858, 19.984], [4.882, 4.219, 11.044], [5.729, 0.373, 11.436], [4.41, 3.12, 7.498], [1.981, 0.748, 5.999], [2.906, 1.102, 11.412], [0.53, 1.76, 9.657], [5.345, 9.063, 8.862], [1.603, 0.178, 11.607], [7.337, 3.072, 5.893], [9.196, 7.953, 7.439], [1.437, 8.235, 7.363], [0.815, 9.279, 11.496], [7.648, 7.041, 12.506], [3.907, 7.551, 15.908], [2.257, 0.785, 23.185], [0.504, 7.184, 23.609], [7.01, 1.292, 16.62], [2.26, 10.032, 21.601], [0.547, 9.185, 19.87], [5.758, 10.039, 21.597], [9.256, 0.786, 23.183], [5.757, 7.512, 21.798], [9.13, 10.026, 19.402], [5.757, 0.789, 23.182], [0.274, 6.09, 19.388], [5.992, 3.473, 17.944], [5.757, 2.262, 21.792], [7.685, 2.336, 18.148], [7.508, 8.626, 22.081], [7.508, 4.743, 23.554], [5.757, 6.038, 23.186], [0.509, 3.371, 22.083], [4.008, 4.743, 23.558], [2.634, 6.629, 18.627], [6.882, 9.965, 15.898], [2.476, 10.251, 19.527], [7.309, 0.814, 19.406], [5.726, 9.226, 17.669], [0.497, 3.515, 19.909], [2.384, 9.181, 17.805], [0.507, 4.741, 23.554], [9.258, 7.507, 21.788], [9.556, 1.262, 18.487], [7.51, 7.186, 23.608], [9.149, 8.894, 17.792], [7.508, 3.376, 22.08], [2.257, 7.504, 21.795], [5.833, 0.03, 14.447], [4.006, 8.624, 22.085], [9.285, 4.843, 19.536], [7.508, 9.994, 23.556], [0.506, 9.991, 23.552], [7.65, 5.909, 19.462], [2.257, 2.254, 21.794], [4.041, 8.824, 19.906], [0.472, 7.334, 16.529], [4.005, 7.184, 23.613], [5.888, 4.779, 19.414], [9.258, 2.257, 21.794], [9.193, 3.764, 17.768], [5.366, 6.328, 18.235], [2.102, 4.894, 19.408], [4.007, 3.375, 22.083], [0.423, 2.599, 17.705], [2.033, 3.843, 17.712], [4.049, 7.77, 17.825], [2.257, 6.035, 23.187], [5.757, 4.79, 21.599], [4.007, 1.934, 23.609], [4.009, 9.993, 23.558], [1.845, 10.646, 16.357], [7.506, 1.936, 23.607], [9.255, 10.035, 21.598], [4.189, 0.879, 19.311], [5.733, 10.142, 19.516], [9.258, 4.784, 21.597], [0.507, 1.933, 23.612], [7.412, 7.739, 15.853], [9.391, 8.147, 15.644], [1.653, 9.394, 14.864], [9.257, 6.037, 23.18], [7.566, 3.456, 19.988], [0.508, 8.621, 22.08], [2.26, 4.783, 21.602], [3.959, 2.471, 17.612], [6.367, 3.037, 10.849], [5.327, 4.032, 14.457], [9.946, 0.871, 13.846], [7.792, 3.983, 11.587], [9.939, 6.462, 11.415], [8.364, 8.758, 11.389], [2.928, 2.096, 12.624], [5.997, 7.626, 11.614], [5.578, 6.217, 14.884], [7.328, 7.537, 18.134], [1.96, 7.392, 15.294], [6.263, 2.25, 14.193], [3.554, 4.066, 13.189], [6.569, 9.541, 11.652], [3.498, 0.904, 15.916], [3.771, 9.924, 13.947], [4.394, 7.589, 12.787], [0.526, 1.646, 15.952], [8.785, 9.985, 15.173], [3.967, 4.011, 19.853], [9.818, 7.294, 13.935], [1.741, 1.157, 18.323], [0.836, 7.687, 18.395]]}, "run_times": ["melt and quench of 2 cells with the learned potential PET-MAD, 64 runs (168 atoms): 3,122 to 6,261 s each on 4 vCPUs (AMD EPYC, Intel Xeon).", "r²SCAN relaxation, 127 runs (168 atoms): 114 to 1,164 s each on 16 vCPUs (AMD EPYC, Intel Xeon).", "HSE06 single point, 4 runs (168 atoms): 612 to 856 s each on 16 vCPUs (AMD EPYC, Intel Xeon)."]}